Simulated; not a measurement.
{"formula": "CrZnAl2", "space_group": "I-4m2", "property": "magnetic ordering temperature, exchange couplings and magnons", "method": {"name": "r²SCAN linear response, with a classical Monte Carlo", "program": "The DFT code and UppASD 6.0.2"}, "notes": ["The spins are turned slightly, with all the electrons free to relax, and the energy is mapped on E = −Σ J e·e over pairs of unit vectors, so a positive J favours parallel spins.", "The model leaves out anisotropy, which can hold a collinear order against a small gain.", "The Curie–Weiss temperature is much rougher than an ordering temperature, and can have the wrong sign where couplings compete.", "A coupling's neighbours are the number of such pairs that an atom of its first site has, on average.", "The remaining notes are on the crystal's structure and ground state.", "r²SCAN puts the magnetic metals Cr, Fe and Co too low in energy beside many of their compounds, so one that has been made can seem unstable, most of all where that element is among its competing phases.", "r²SCAN can give a metal moments that are too large, or that the real one lacks, and can choose the wrong order."], "caution": "Some of these results are doubtful; see the notes after them.", "structure": {"cell": {"a": 3.789, "c": 8.1}, "sites": [["Cr", "2a", 0, 0, 0], ["Zn", "2c", 0, 0.5, 0.25], ["Al", "2b", 0, 0, 0.5], ["Al", "2d", 0, 0.5, 0.75]], "relaxed_in": "r²SCAN", "starting_structure": "a calculated one from the Alexandria database"}, "values": {"neel_temperature_K": null, "mean_field_temperature_K": null, "curie_weiss_temperature_K": -396, "model_keeps_the_order": false, "magnon_bandwidth_meV": null, "mean_spins_with_what_they_induce_μB": {"Cr": 2.84}, "chief_couplings": [{"pair": "Cr–Cr", "distance_Å": 3.79, "neighbours": 4, "spins": "parallel", "J_meV": 20.3}, {"pair": "Cr–Cr", "distance_Å": 4.86, "neighbours": 8, "spins": "opposed", "J_meV": 3.0}, {"pair": "Cr–Cr", "distance_Å": 7.23, "neighbours": 16, "spins": "opposed", "J_meV": -10.7}, {"pair": "Cr–Cr", "distance_Å": 7.58, "neighbours": 4, "spins": "parallel", "J_meV": -8.8}, {"pair": "Cr–Cr", "distance_Å": 8.47, "neighbours": 8, "spins": "parallel", "J_meV": 2.5}, {"pair": "Cr–Cr", "distance_Å": 8.94, "neighbours": 8, "spins": "parallel", "J_meV": -1.8}, {"pair": "Cr–Cr", "distance_Å": 11.09, "neighbours": 8, "spins": "parallel", "J_meV": -2.7}]}, "ground_state": {"method": "r²SCAN", "program": "dft", "energy_above_hull_meV_per_atom": 57, "magnetic_order": "antiferromagnetic"}, "notes_on_the_results": {"notes": ["With all its spins parallel, the crystal lies 39 meV per spin above this order in r²SCAN, which is far less than in the model. So its spins don't follow the model, and none of these values can be relied on.", "In this calculation it is a metal.", "All of one atom's couplings add up to: Cr +171 meV. In such a sum each counts as positive where it favours this order. The model fades them out between 12 and 24 Å, and each sum is of the faded ones, though the chief couplings are given whole. In the model, parallel spins lie 137 meV per spin above this order, with the structure held.", "Cooled in UppASD, the model ends in a spiral or canted state, 0.97 meV per spin below this order. That gain is 1.1% of the cooled state's energy. In that state the Cr–Cr pairs at 7.23 Å that are opposed in this order have a mean cosine of −0.87, and the Cr–Cr pairs at 11.09 Å that are parallel in this order have a mean cosine of +0.50.", "In a classical Monte Carlo (UppASD) the cooled state orders at 514 K, against 669 K in mean field. Since that state isn't the collinear order that was calculated, neither of its temperatures is given as a value.", "The response is on a k-mesh of 1,014 points, with a smearing of 0.1 eV.", "A metal's distant couplings converge slowly. In our test on 142 metals of up to 16 atoms, by the force theorem, a k-mesh 1.5 times as fine, with the couplings faded out by 36 Å, changed the mean-field temperature by a median 1%. It changed those stiffnesses and magnon speeds that we would give as values by a median 3%, and one in ten by over 14%, and it reversed the order's stability against small turns in 9 of the metals."]}, "run_times": {"this_property": ["r²SCAN single point (8 atoms, 128 k-points, spin-polarised, light settings): 7 s on 4 vCPUs (AMD EPYC).", "r²SCAN single point with exchange couplings (8 atoms, 1,014 k-points, spin-polarised): 4.9 min on 8 vCPUs (Intel Xeon).", "UppASD, classical Heisenberg Monte Carlo temperature scan with the model's ground state (2 spins and 964 couplings per cell, supercells of some thousands of spins): 9.3 min on 2 vCPUs (Intel Xeon).", "Together these used 58 vCPU-minutes."]}}